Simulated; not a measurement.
{"formula": "CsAcSiSe4", "space_group": "P2_1/m", "property": "orbital make-up of the electronic states", "method": {"name": "r²SCAN+rVV10, with Löwdin's projections of the states", "program": "our DFT code", "known_error": "In our tests on 61 crystals, our DFT code and VASP agreed within 0.05 eV on a centre and 1 point on a share nine times in ten, but another choice of orbitals often changes a share by 10 to 60% of itself, and typically moves a centre by 0.1 eV, or by 0.3 for an early metal's d and 0.7 for a metal's p."}, "notes": ["Our DFT code projects the states on free atoms' orbitals, made orthogonal by Löwdin's method, and our own script averages over energy, so counts and shares are approximate.", "A shell's centre is the mean energy of the middle 80% of its filled states, over all its element's atoms, and its marks are the means around their 10% and 90% points. Its count includes its share of the bonds, so a formally empty shell has one too.", "Energies are from the valence-band top, and states are counted down to −12 eV, or −17 for Cs 5p, Ac 6d, Si 3p and Se 4p. A shell may have gaps between its marks, so its centre is a mean and needn't be a level. Weight in a distant band can pull a mark far out, and the centre too.", "The shares of the highest filled and the lowest empty state are means over any states that are degenerate with them. Those within 0.3 eV can differ, since a flatter band nearby can outweigh that state.", "The rest of the states lies in shells that aren't named, such as most elements' outer s, or in no orbital, as between the atoms. Most metals' empty p shells aren't projected on, so their neighbours' counts and shares take in part of that weight.", "The empty d shell of Cs isn't projected on, so the other atoms' shares take in part of that weight.", "The d shell of Ac is wide enough to take in part of the neighbours' states, so its weight in the filled states can be too high.", "The f shell of Ac is empty in the free atom, so its count is mixed in from other states, and its weight in the filled states depends much on the projection.", "These states are calculated without spin–orbit coupling, which would split Cs 5p and Se 4p.", "The remaining notes are on the crystal's structure and ground state.", "The gap in r²SCAN+rVV10 is typically 20 to 30% too narrow, by our tests."], "values": {"filled_shells": {"Cs 5p": {"electrons_per_atom": 6.0, "centre_eV": -7.73, "lower_mark_eV": -7.8, "upper_mark_eV": -7.5}, "Ac 6d": {"electrons_per_atom": 1.7, "centre_eV": null, "lower_mark_eV": null, "upper_mark_eV": -0.8}, "Ac 5f": {"electrons_per_atom": 0.4, "centre_eV": -2.04, "lower_mark_eV": -8.9, "upper_mark_eV": -0.4}, "Si 3p": {"electrons_per_atom": 2.3, "centre_eV": null, "lower_mark_eV": null, "upper_mark_eV": -2.8}, "Se 4p": {"electrons_per_atom": 4.6, "centre_eV": -1.71, "lower_mark_eV": -4.4, "upper_mark_eV": -0.4}}, "shares_within_0.3_eV_of_the_valence_band_top_percent": {"Se 4p": 92, "Ac 5f": 3, "Ac 6d": 2, "the rest": 3}, "shares_within_0.3_eV_of_the_conduction_band_bottom_percent": {"Ac 6d": 51, "Se 4p": 16, "Si 3p": 2, "Ac 5f": 2, "the rest": 29}, "shares_of_the_highest_filled_state_percent": {"Se 4p": 93, "Ac 6d": 2, "Ac 5f": 1, "the rest": 3}, "shares_of_the_lowest_empty_state_percent": {"Ac 6d": 41, "Se 4p": 19, "Ac 5f": 2, "Si 3p": 1, "the rest": 37}}, "structure": {"cell": {"a": 6.822, "b": 7.088, "c": 9.849, "beta": 109.62}, "sites": [["Cs", "2e", 0.2162, 0.25, 0.4291], ["Ac", "2e", 0.269, 0.25, 0.9542], ["Si", "2e", 0.6916, 0.25, 0.8121], ["Se", "2e", 0.877, 0.25, 0.0539], ["Se", "2e", 0.8882, 0.25, 0.6698], ["Se", "4f", 0.4776, 0.5049, 0.7729]], "relaxed_in": "r²SCAN+rVV10", "starting_structure": "a calculated one from the Alexandria database"}, "ground_state": {"method": "r²SCAN+rVV10", "program": "our DFT code", "energy_above_hull_meV_per_atom": 0, "magnetic_order": "none"}, "notes_on_the_results": {"notes": ["Part of Ac 6d lies far down, among the s bands, which pull its lower mark down to −12.2 eV, and can pull its centre too, which comes out at −3.29 eV, so neither is given as a value.", "Part of Si 3p lies far down, among the s bands, which pull its lower mark down to −12.2 eV, and can pull its centre too, which comes out at −5.66 eV, so neither is given as a value.", "The highest energy at which Cs 5p holds most of the states is −7.57 eV, and the next band begins 0.85 eV above that."]}, "run_times": {"this_property": ["Our DFT code, r²SCAN+rVV10 single point with density of states (14 atoms, 48 k-points, 432-point k-mesh for the density of states): 70 s on 16 vCPUs (Intel Xeon)."]}}